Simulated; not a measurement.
{"formula": "Sn(HF2)F3", "space_group": "C2/c", "property": "band gap", "method": {"name": "HSE06, without phonons or spin–orbit coupling, but for the values that name the coupling", "program": "dft"}, "notes": ["The change that spin–orbit coupling makes to the gap is from HSE06 made self-consistent with it."], "values": {"band_gap_eV": 6.54, "gap_type": "direct", "valence_top_at": "Γ", "conduction_bottom_at": "Γ", "least_direct_gap_eV": 6.54, "band_gap_with_spin_orbit_eV": 6.55, "least_direct_gap_with_spin_orbit_eV": 6.55}, "structure": {"cell": {"a": 9.324, "b": 5.517, "c": 7.697, "beta": 121.61}, "sites": [["Sn", "4a", 0, 0, 0], ["H", "4e", 0, 0.3424, 0.25], ["F", "4e", 0, 0.868, 0.25], ["F", "8f", 0.0555, 0.3232, 0.4215], ["F", "8f", 0.2311, 0.0762, 0.1676]], "relaxed_in": "r²SCAN+rVV10", "starting_structure": "a calculated one from the Alexandria database"}, "ground_state": {"method": "r²SCAN+rVV10", "program": "dft", "energy_above_hull_meV_per_atom": 46, "band_gap_eV": 5.02, "band_gap_with_spin_orbit_eV": 5.02, "magnetic_order": "none"}, "notes_on_the_results": {"on_the_method": {"known_error": "In our tests on 19 halides to which it gave over 6 eV, HSE06 was 2 eV narrower than the measured gap on average."}}, "run_times": {"this_property": ["HSE06 single point with band energies (14 atoms, 36 k-points, bands at 3 k-points): 19 s on 16 vCPUs (Intel Xeon).", "HSE06 single point (14 atoms, 3×3×3 k-mesh): 9 s on 16 vCPUs (Intel Xeon).", "HSE06+SOC single point (14 atoms, 3×3×3 k-mesh): 45 s on 16 vCPUs (Intel Xeon).", "Together these used 19 vCPU-minutes."]}}